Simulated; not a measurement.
{"formula": "Hf3NiPd3As4", "space_group": "Pm", "property": "Bader charges", "method": {"name": "r²SCAN, with Bader's analysis of the density", "program": "our DFT code", "known_error": "In our tests on over 100 crystals, our DFT code's and VASP's mean charges of an element differed by 0.01 e in the median, and by about 0.3 e at most, in perchlorates, where our DFT code's match a calculation with all the electrons."}, "notes": ["Sites are numbered by element in the order of the structure's list, and are given only where an element's atoms differ by 0.05 e or more.", "A Bader charge is not an oxidation state: in a salt it's usually smaller, and in an alloy it also counts how the atoms share the space.", "Our own script averages the atoms' charges, and gives any maximum of the density on a bond between two like atoms of a non-metal or metalloid to those atoms.", "Electrons between the atoms, as in an electride, count as an atom's unless the density has a maximum there.", "The values leave out spin–orbit coupling."], "structure": {"cell": {"a": 6.579, "b": 3.871, "c": 7.511, "beta": 90.22}, "sites": [["Hf", "1a", 0, 0, 0], ["Hf", "1a", 0.4883, 0, 0.8645], ["Hf", "1b", 0.5657, 0.5, 0.4825], ["Ni", "1a", 0.4059, 0, 0.2324], ["Pd", "1a", 0.8964, 0, 0.6154], ["Pd", "1b", 0.1918, 0.5, 0.7449], ["Pd", "1b", 0.6571, 0.5, 0.1147], ["As", "1a", 0.2868, 0, 0.5338], ["As", "1a", 0.7989, 0, 0.2998], ["As", "1b", 0.2661, 0.5, 0.0875], ["As", "1b", 0.7792, 0.5, 0.8015]], "relaxed_in": "r²SCAN", "starting_structure": "a calculated one from the Open Quantum Materials Database"}, "values": {"mean_charges_e": {"Hf": 1.73, "Ni": -0.13, "Pd": -0.53, "As": -0.87}, "charges_of_unlike_sites_e": {"Pd1": -0.38, "Pd2": -0.6, "Pd3": -0.62, "As1": -0.87, "As2": -0.69, "As3": -0.87, "As4": -1.04}, "mean_basin_volumes_Å3": {"Hf": 13.7, "Ni": 12.9, "Pd": 18.0, "As": 20.9}}, "ground_state": {"method": "r²SCAN", "program": "our DFT code", "energy_above_hull_meV_per_atom": 13, "magnetic_order": "none"}, "run_times": {"this_property": ["Our DFT code, r²SCAN single point with Bader charges (11 atoms, 448 k-points): 41 s on 16 vCPUs (AMD EPYC)."]}}